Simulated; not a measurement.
{"material": "amorphous Ge₂₁Te₅₈Se₂₁", "family": "selector and phase-change alloys", "design": {"base": "Te", "second": "Se", "second_percent": 21, "third": "Ge", "third_percent": 21, "fourth": null, "fourth_percent": 0}, "nominal_atomic_percent": {"Ge": 21.0, "Se": 21.0, "Te": 58.0}, "method": "One cell of this glass, which learned potentials quenched from the melt and DFT then relaxed. One cell's values scatter about the glass's. The melts were cooled under a load, which was chosen to bring six trial glasses near their measured densities. So fast a quench leaves more disorder than a real glass has, and the composition may really crystallise or unmix. VASP then calculated the cells in r²SCAN+rVV10 at one k-point, without spin. A cell counts as relaxed if no force is over 0.15 eV/Å. A learned potential proposes how the ions follow a strain or a field, and directions in which it slides are pinned. That can leave one cell's modulus a fifth too high. The moduli are Voigt's averages, an upper bound. Neighbours are counted within 0.4 Å of the sum of their covalent radii but not across four-membered rings, and their means are over the atoms. The mean bond length averages each kind of bond's median. The formation energy is from the elements' crystals and molecules, whose runs had their own cutoff and k-meshes, with no correction. The electrons' responses are plain r²SCAN's. The spectrum is of independent electrons on a finer mesh, with the empty bands raised by HSE06's shift. Tauc's line is fitted where α is 100,000 to 400,000 per cm. The index is at 1550 nm, from that spectrum alone. The index leaves out the defects' absorption, below the Tauc gap or under 0.25 eV in r²SCAN. A nearly gapless cell's index can be a fifth from the others'.", "check_against_measurements": {"summary": "Against measurements on chalcogenide films and glasses, this method's mean error, and its root-mean-square error in a change, were: density 3% low and 4% (32 cases, and 1 with no value); Young's modulus 14% low and 20% (32 cases); index 7% high and 11% (18 cases); dielectric constant κ 4% high and 24% (8 cases, and 2 with no value); Tauc gap 22% low and 29% (27 cases). Over amorphous materials of all sorts, they were 1% high and 2% for 50 bond lengths, and 1% high and 13% for 53 coordination numbers. Between like materials the Tauc gap did no better than predicting no change. There were too few cases to judge dielectric constant κ. No formation energy or thermal conductivity was compared.", "properties": {"density": {"bar": "met", "least_change_taken_as_resolved": "10%"}, "Young's modulus": {"bar": "missed, with an error in a change of 20%, against a bar of 13% and 44% for predicting no change", "least_change_taken_as_resolved": "22%"}, "refractive index": {"bar": "missed, with an error in a change of 11%, against a bar of 3.5% and 22% for predicting no change", "least_change_taken_as_resolved": "13%"}, "mean bond length": {"bar": "missed, with an error in a change of 2.7% among films, against a bar of 2% and 22% for predicting no change", "least_change_taken_as_resolved": "4%"}, "mean coordination number": {"bar": "missed, with an error in a change of 13% (15% among films), against a bar of 10% and 69% for predicting no change", "least_change_taken_as_resolved": "17%"}}, "failed": {"Tauc gap, between like materials": "an error in a change of 29%, against a bar of 9% and 24% for predicting no change"}}, "atoms_in_the_cell": {"Ge": 21, "Se": 21, "Te": 58}, "density_g_per_cm3": 5.239, "youngs_modulus_gpa": 20.107, "mean_coordination": 2.52, "mean_bond_length_angstrom": 2.626, "formation_energy_ev_per_atom": -0.006, "bulk_modulus_gpa": 16.567, "shear_modulus_gpa": 7.747, "failures": [], "structure_from_the_learned_potential": {"cubic_cell_side_angstrom": 14.919, "positions_angstrom": {"Ge": [[1.538, 11.237, 2.754], [7.571, 11.321, 11.372], [3.098, 8.109, 1.421], [13.296, 12.25, 5.103], [0.729, 9.52, 9.774], [7.731, 10.489, 2.286], [5.792, 1.094, 0.27], [11.307, 11.994, 12.512], [14.636, 14.663, 2.661], [0.818, 2.12, 10.69], [10.261, 9.752, 4.703], [13.937, 6.695, 8.598], [7.996, 4.554, 2.808], [2.515, 14.505, 0.906], [9.322, 1.227, 0.854], [13.626, 13.748, 10.735], [2.186, 11.85, 8.401], [11.53, 3.845, 1.548], [12.244, 9.2, 10.493], [14.375, 5.411, 12.5], [7.917, 12.941, 14.528]], "Se": [[1.224, 7.518, 8.603], [11.368, 11.324, 6.144], [13.63, 4.878, 1.225], [10.098, 10.673, 2.516], [13.755, 5.338, 6.635], [1.867, 13.552, 3.375], [13.207, 5.362, 10.418], [12.804, 13.152, 2.934], [13.141, 13.285, 13.143], [11.462, 1.917, 0.127], [7.78, 2.003, 14.184], [0.368, 11.306, 0.684], [9.462, 13.787, 1.209], [12.363, 8.46, 8.246], [14.773, 11.277, 8.416], [11.533, 11.464, 10.136], [14.295, 9.214, 11.7], [3.646, 10.119, 2.674], [0.158, 0.154, 0.408], [5.658, 13.692, 14.577], [2.774, 10.545, 10.352]], "Te": [[4.619, 4.092, 12.251], [5.807, 0.308, 11.564], [12.15, 1.231, 10.735], [6.038, 9.77, 8.996], [14.61, 2.123, 3.805], [12.592, 6.295, 14.221], [10.732, 4.613, 8.07], [1.912, 6.152, 13.095], [5.378, 7.209, 0.483], [10.386, 14.854, 8.924], [8.774, 2.025, 3.383], [6.161, 8.479, 11.464], [7.352, 10.41, 14.636], [14.018, 14.146, 6.782], [4.375, 6.495, 10.441], [7.95, 9.217, 5.746], [14.551, 2.809, 12.891], [5.68, 1.533, 2.877], [0.22, 10.181, 4.815], [1.282, 8.509, 14.468], [2.475, 12.168, 14.422], [10.5, 8.11, 12.079], [8.009, 5.531, 5.258], [6.513, 1.892, 9.385], [1.318, 4.98, 6.153], [5.511, 12.721, 10.372], [1.337, 14.564, 11.399], [8.121, 5.167, 11.482], [11.424, 9.912, 14.025], [8.312, 13.406, 4.916], [9.632, 5.574, 1.07], [14.128, 2.059, 8.632], [8.8, 2.672, 10.727], [6.881, 8.24, 3.277], [8.765, 10.627, 9.083], [2.703, 14.408, 8.816], [4.703, 14.427, 6.231], [6.322, 12.463, 3.322], [3.026, 3.198, 9.753], [11.408, 3.014, 3.991], [9.337, 6.569, 9.311], [5.614, 5.713, 8.093], [6.963, 13.127, 7.362], [11.55, 0.537, 6.514], [3.238, 11.168, 6.185], [5.575, 4.388, 1.725], [13.503, 8.769, 2.884], [5.463, 2.184, 6.003], [2.004, 6.487, 3.164], [3.571, 1.868, 13.885], [2.435, 2.23, 3.222], [4.456, 7.783, 6.625], [4.38, 5.921, 4.478], [2.398, 3.676, 0.872], [9.086, 13.497, 12.199], [11.708, 7.578, 4.524], [1.758, 2.411, 7.136], [8.462, 3.251, 6.815]]}}, "structure_relaxed_by_dft": {"cubic_cell_side_angstrom": 14.97, "positions_angstrom": {"Ge": [[1.568, 11.241, 2.74], [7.564, 11.4, 11.431], [3.088, 8.136, 1.388], [13.34, 12.265, 5.016], [0.7, 9.511, 9.726], [7.705, 10.518, 2.272], [5.969, 1.07, 0.34], [11.317, 12.023, 12.502], [14.809, 14.569, 2.582], [0.81, 2.168, 10.761], [10.277, 9.796, 4.65], [13.925, 6.673, 8.63], [8.047, 4.614, 2.881], [2.738, 14.464, 0.945], [9.426, 1.236, 0.945], [13.65, 13.834, 10.775], [2.151, 11.917, 8.405], [11.613, 3.945, 1.657], [12.281, 9.225, 10.516], [14.41, 5.463, 12.573], [8.035, 12.973, 14.582]], "Se": [[1.166, 7.493, 8.531], [11.406, 11.376, 6.073], [13.714, 4.976, 1.262], [10.072, 10.707, 2.467], [13.643, 5.25, 6.719], [1.94, 13.533, 3.428], [13.252, 5.318, 10.476], [12.91, 13.108, 2.81], [13.16, 13.306, 13.171], [11.623, 1.898, 0.391], [7.947, 2.002, 14.257], [0.487, 11.411, 0.616], [9.496, 13.835, 1.298], [12.422, 8.5, 8.262], [14.798, 11.283, 8.376], [11.542, 11.481, 10.139], [14.351, 9.291, 11.686], [3.667, 10.102, 2.726], [0.37, 0.027, 0.349], [5.798, 13.748, 14.573], [2.756, 10.54, 10.307]], "Te": [[4.524, 4.082, 12.286], [5.973, 0.378, 11.469], [12.229, 1.3, 10.799], [5.984, 9.811, 9.067], [14.659, 1.929, 3.743], [12.655, 6.386, 14.32], [10.623, 4.501, 8.289], [1.912, 6.205, 13.123], [5.339, 7.186, 0.476], [10.469, 14.945, 9.005], [8.887, 2.128, 3.478], [5.948, 8.506, 11.544], [7.439, 10.424, 14.655], [14.017, 14.171, 6.716], [4.249, 6.499, 10.481], [7.96, 9.276, 5.687], [14.609, 2.858, 12.992], [5.804, 1.516, 2.96], [0.167, 10.188, 4.768], [1.33, 8.603, 14.445], [2.696, 12.133, 14.506], [10.547, 8.046, 12.054], [8.002, 5.546, 5.397], [6.722, 2.096, 9.336], [1.141, 5.022, 6.104], [5.56, 12.826, 10.345], [1.291, 14.624, 11.452], [8.01, 5.387, 11.574], [11.492, 9.907, 13.973], [8.308, 13.539, 4.895], [9.669, 5.567, 1.035], [14.208, 2.07, 8.664], [8.804, 2.891, 11.077], [6.897, 8.232, 3.264], [8.73, 10.554, 9.169], [2.706, 14.455, 8.856], [4.658, 14.331, 6.303], [6.307, 12.459, 3.363], [3.017, 3.259, 9.801], [11.357, 3.403, 4.169], [9.383, 6.658, 9.327], [5.609, 5.776, 8.144], [7.003, 13.164, 7.359], [11.561, 0.491, 6.54], [3.262, 11.265, 6.214], [5.62, 4.341, 1.805], [13.466, 8.904, 2.776], [5.461, 2.102, 6.139], [1.909, 6.52, 3.075], [3.759, 1.743, 13.931], [2.383, 2.273, 3.251], [4.439, 7.821, 6.654], [4.218, 5.979, 4.514], [2.534, 3.573, 0.838], [9.121, 13.574, 12.23], [11.733, 7.644, 4.428], [1.733, 2.494, 7.186], [8.367, 3.192, 6.886]]}}, "run_times": ["melt and quench on a learned NEP in LAMMPS, and an anneal on PET-MAD-S 1.6, 6 runs (100 atoms): 819 to 1,059 s each on 4 vCPUs (AMD EPYC).", "r²SCAN+rVV10 relaxation in VASP, 6 runs (100 atoms): 660 to 1,915 s each on 16 vCPUs (AMD EPYC, Intel Xeon).", "r²SCAN response to a field in VASP, with no result, 2 runs: 110 to 122 s each on 16 vCPUs (AMD EPYC, Intel Xeon).", "r²SCAN+rVV10 elastic constants in VASP, 6 runs (100 atoms): 901 to 1,395 s each on 16 vCPUs (AMD EPYC).", "HSE06 levels in VASP, 4 runs (100 atoms): 166 to 442 s each on 16 vCPUs (AMD EPYC).", "r²SCAN optical spectrum in VASP, 4 runs (100 atoms): 560 to 741 s each on 16 vCPUs (AMD EPYC, Intel Xeon).", "r²SCAN response to a field in VASP, 2 runs (100 atoms): 3,575 to 4,802 s each on 16 vCPUs (AMD EPYC).", "r²SCAN+rVV10 force constants in VASP, 2 runs (100 atoms): 562 to 774 s each on 16 vCPUs (AMD EPYC, Intel Xeon)."]}